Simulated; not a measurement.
{"formula": "HfNbMoAl", "space_group": "F-43m", "property": "Bader charges", "method": {"name": "r²SCAN, with Bader's analysis of the density", "program": "our DFT code", "known_error": "In our tests on over 100 crystals, our DFT code's and VASP's mean charges of an element differed by 0.01 e in the median, and by about 0.3 e at most, in perchlorates, where our DFT code's match a calculation with all the electrons."}, "notes": ["A Bader charge is not an oxidation state: in a salt it's usually smaller, and in an alloy it also counts how the atoms share the space.", "Our own script averages the atoms' charges, and gives any maximum of the density on a bond between two like atoms of a non-metal or metalloid to those atoms.", "Electrons between the atoms, as in an electride, count as an atom's unless the density has a maximum there.", "The values leave out spin–orbit coupling."], "structure": {"cell": {"a": 6.554}, "sites": [["Hf", "4a", 0, 0, 0], ["Nb", "4b", 0.5, 0.5, 0.5], ["Mo", "4c", 0.25, 0.25, 0.25], ["Al", "4d", 0.75, 0.75, 0.75]], "relaxed_in": "r²SCAN", "starting_structure": "a calculated one from the Alexandria database"}, "values": {"mean_charges_e": {"Hf": 1.15, "Nb": 0.32, "Mo": -1.14, "Al": -0.33}, "mean_basin_volumes_Å3": {"Hf": 14.9, "Nb": 17.5, "Mo": 21.7, "Al": 16.2}}, "ground_state": {"method": "r²SCAN", "program": "our DFT code", "energy_above_hull_meV_per_atom": 100, "magnetic_order": "none"}, "notes_on_the_results": {"notes": ["The remaining notes are on the crystal's structure and ground state.", "Spin–orbit coupling takes the ground state's density of states at the Fermi level from 0.10 to 0.07 per eV per atom."]}, "run_times": {"this_property": ["Our DFT code, r²SCAN single point with Bader charges (4 atoms, 14×14×14 k-mesh): 17 s on 4 vCPUs (AMD EPYC)."]}}